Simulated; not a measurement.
{"formula": "Na3LiCuTeO6", "space_group": "C2", "property": "effective masses", "method": {"name": "r²SCAN without spin–orbit coupling or phonons, as the bare bands' conductivity masses, averaged over each edge's carriers at 300 K", "program": "The DFT code and BoltzTraP2 26.3.1"}, "notes": ["A carrier's mass is the harmonic mean over directions.", "The distance to the next band is the least at one k-point, among the states within 0.1 eV of the edge.", "A density-of-states mass is that of one band with both spins which would hold as many carriers.", "The moments are held in their order, which a real crystal may have lost at 300 K. Another order, even of nearly the same energy, can halve or double a heavy mass.", "Values are capped at 50 mₑ. A heavier mass is only rough, and the interpolation's noise can make it far too light.", "Coordinates of k are in the reciprocal axes of the conventional cell.", "The remaining notes are on the crystal's structure and ground state.", "r²SCAN can choose the wrong magnetic order, or give one to a crystal that really has none."], "caution": "Some of these results are doubtful; see the notes after them.", "structure": {"cell": {"a": 5.549, "b": 8.921, "c": 5.718, "beta": 111.96}, "sites": [["Na", "2a", 0, 0, 0], ["Na", "2a", 0, 0.3208, 0], ["Na", "2a", 0, 0.6708, 0], ["Li", "2b", 0, 0.1595, 0.5], ["Cu", "2b", 0, 0.8283, 0.5], ["Te", "2b", 0, 0.4907, 0.5], ["O", "4c", 0.2031, 0.6551, 0.7095], ["O", "4c", 0.2097, 0.3425, 0.7253], ["O", "4c", 0.2413, 0.4896, 0.3191]], "relaxed_in": "r²SCAN", "starting_structure": "a calculated one from the Open Quantum Materials Database"}, "values": {"electron_mass_mₑ": 8.9, "electron_masses_by_direction_mₑ": {"at 14° from [101]": 6.3, "along b": 7.3, "at 12° from [10−1]": 25}, "electron_density_of_states_mass_mₑ": 7.2, "effective_density_of_conduction_states_at_300_K_per_cm3": 4.9e+20, "conduction_bottom_at": "zone-boundary point k = (0, 1, 0.5)", "distance_to_the_next_conduction_band_of_its_spin_eV": 1.82, "distance_to_the_conduction_bottom_of_the_other_spin_eV": 0.98, "hole_mass_mₑ": 15, "hole_masses_by_direction_mₑ": {"at 2° from a": 6.7, "along b": 34, "at 2° from the normal to the ab plane": "over 50"}, "hole_density_of_states_mass_mₑ": 8.4, "effective_density_of_valence_states_at_300_K_per_cm3": 6.1e+20, "valence_top_at": "zone-boundary point k = (0, 0, 0.5)", "distance_to_the_next_valence_band_of_its_spin_eV": 0.8, "distance_to_the_valence_top_of_the_other_spin_eV": 0.4}, "ground_state": {"method": "r²SCAN", "program": "dft", "energy_above_hull_meV_per_atom": 16, "magnetic_order": "ferromagnetic", "kind_of_order_is_decided_in_this_method": false}, "notes_on_the_results": {"notes": ["Holes, whose edge lies at the zone-boundary point k = (0, 0, 0.5): 6.73 mₑ at 2° from a, 34.2 along b and 63 at 2° from the normal to the ab plane, with a harmonic mean of 15.5. Their density-of-states mass, that of one band with both spins which would hold as many carriers as all their valleys do, is 8.39 mₑ. At the edge's own wavevector, the next band of its spin lies 1.14 eV lower. Among the states within 0.1 eV of the edge, that vertical distance falls to about 0.80 eV. The other spin's edge lies about 0.40 eV lower.", "The gap of these bands, 1.25 eV, is well under HSE06's, 3.83, but HSE06 can overstate the gaps of such compounds, so either may be the nearer.", "The remaining notes are on the crystal's structure and ground state.", "The magnetic order is undecided, since the lowest states are too close to rank with confidence.", "The gap depends on the order: in r²SCAN and on the same k-points, another state, with opposed spins and no net moment, has a gap that is 0.06 eV wider.", "Without a U, the gap in r²SCAN of a compound with moments on an open d shell can be several times too narrow."], "on_the_method": {"known_error": "We have no test on magnets or on bands as narrow as its electrons' and holes', whose masses depend strongly on the functional, and whose real carriers often hop as small polarons."}}, "run_times": {"this_property": ["r²SCAN single point with band energies, 5 runs (12 atoms, 294 k-points, spin-polarised): from 8 s (bands at 1 k-point) to 66 s (bands at 320 k-points) on 16 vCPUs, summing to 3.4 min.", "BoltzTraP2, band interpolation and Boltzmann transport (12 atoms, 3 bands, 386 irreducible k-points): 6 s on 4 vCPUs (AMD EPYC).", "Together these used 55 vCPU-minutes."]}}